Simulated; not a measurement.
{"formula": "Sr2Al2O5", "space_group": "Ima2", "property": "point defect", "of": {"defect": "C on O's site", "site": ["O", "8c", 0.1414, 0.0489, 0.4858]}, "method": {"name": "r²SCAN supercell at one k-point, searched from several starting structures in PBEsol, corrected for its size, and set against HSE06's band edges", "program": "VASP 6.6.1, with our DFT code for the band edges and the permittivity, and pydefect 0.10.1 for the correction", "known_error": "Twenty-four acceptors' levels were 0.26 eV from measured ones on average, and mostly too deep; formation energies were 0.5 eV off for Schottky and Frenkel pairs, nearly all in halides, and a like calculation of neutral oxygen vacancies was 0.8 eV off."}, "notes": ["The remaining notes are on the crystal's structure and ground state.", "The gap in r²SCAN is typically 20 to 30% too narrow, by our tests."], "caution": "Some of these results are doubtful; see the notes after them.", "values": {"stable_charges": null, "transition_levels": null, "formation_energy_with_fermi_level_at_valence_band_top_eV": null, "formation_energy_with_fermi_level_in_mid_gap_eV": null}, "structure": {"cell": {"a": 14.867, "b": 5.547, "c": 5.423}, "sites": [["Sr", "8c", 0.1116, 0.0122, 0], ["Al", "4a", 0, 0, 0.4963], ["Al", "4b", 0.25, 0.572, 0.0237], ["O", "4b", 0.25, 0.6739, 0.33], ["O", "8c", 0.0072, 0.7478, 0.2474], ["O", "8c", 0.1414, 0.0489, 0.4858]], "relaxed_in": "r²SCAN", "starting_structure": "a calculated one from the Alexandria database"}, "ground_state": {"method": "r²SCAN", "program": "our DFT code", "energy_above_hull_meV_per_atom": 52, "magnetic_order": "none"}, "notes_on_the_results": {"notes": ["Charges from +4 to −2 were calculated, in a supercell of 90 atoms whose images lie 11.4 Å apart. There, at one mean-value k-point, away from Γ, VASP relaxed 28 defect structures with PBEsol, and then, with r²SCAN, the best at each charge that the defect held. A relaxation stops, often at its first step in the second functional, once it is predicted to gain under 4 meV more in the first or 8 meV in the second, and that gain is counted. One that runs out of steps may have up to 50 meV left. The size correction (after Kumagai and Oba) uses a static permittivity of 11 to 21 by axis. Of three sites it is on the one that is lowest at a charge of −2, by 0.17 and 0.38 eV in PBEsol. Its other charges were started only there, and on another site its levels may differ.", "The band edges are HSE06's, by our DFT code, 4.6 eV apart. Aligned by the mean electrostatic potential, HSE06's valence-band top lies 0.83 eV below r²SCAN's, and its conduction-band bottom 0.19 eV above r²SCAN's, whose gap is 3.55 eV with the supercell's settings. Unless it is said below, a deep level stays put while those edges move, so its depth changes by that edge's shift.", "The defect's levels aren't settled, since at a charge of +1 the whole cell rearranged. Started from the same rearrangement, the perfect supercell gains nothing that matters in PBEsol, so the rearrangement is the defect's own, and reaches too far for this cell.", "The study goes on without counting those runs of the defect, so none of the numbers below is settled. As the Fermi level rises through the gap, the defect's charge goes from +4 to +3, then 0, then −1, then −2. (+4/+3) lies 1.86 eV above the valence-band top and 2.71 eV below the conduction-band bottom. (+3/0) lies 2.30 eV above the valence-band top and 2.27 eV below the conduction-band bottom. It takes more than one electron at once (negative U), and there the charge +2 lies 0.57 eV higher and +1 lies 1.16 eV higher. (0/−1) lies 3.03 eV above the valence-band top and 1.54 eV below the conduction-band bottom. (−1/−2) lies 3.96 eV above the valence-band top and 0.61 eV below the conduction-band bottom.", "At a charge of −2, it has 2 Al at 1.82 to 1.92 Å and 2 Sr at 2.47 to 2.65 Å, where O had 2 Al at 1.76 to 2.12 Å and 2 Sr at 2.48 to 2.68 Å. At a charge of −1, with one unpaired electron and 70% of the atoms' spin on one C, it has 2 Al at 1.88 to 2.05 Å and 3 Sr at 2.51 to 2.80 Å, where O had 2 Al at 1.76 to 2.12 Å and 3 Sr at 2.48 to 2.83 Å. At a charge of 0, with two unpaired electrons and 73% of the atoms' spin on one C, it has 2 Al at 1.95 to 2.13 Å and 3 Sr at 2.58 to 2.83 Å, where O had 2 Al at 1.76 to 2.12 Å and 3 Sr at 2.48 to 2.83 Å. At a charge of +3, with one unpaired electron and 59% of the atoms' spin on one C, it has 2 O at 1.41 to 1.45 Å, 1 Al at 1.92 Å and 1 Sr at 2.56 Å, where O had 2 Al at 1.76 to 2.12 Å and 1 Sr at 2.48 Å (of which 1 Al is now 2.83 Å away), and lies 1.0 Å off the site, and one O atom has moved 3.1 Å towards the defect's site. At a charge of +4, it has 2 O at 1.30 to 1.35 Å and 1 Al at 2.16 Å, where O had 2 Al at 1.76 to 2.12 Å and 1 Sr at 2.48 Å (of which 1 Sr is now 2.89 Å away and 1 Al is now 2.47 Å away), and lies 0.5 Å off the site, and one O atom has moved 3.2 Å towards the defect's site.", "Formation energy, not settled: 3.12 eV with the Fermi level in mid-gap (−5.60 eV at the valence-band top and 1.03 eV at the conduction-band bottom), under the conditions of growth that favour the defect most, with chemical potentials, counted from the elements at 0 K, of 0.00 eV for C and −5.20 eV for O, in equilibrium with elemental C, solid Sr₃Al₄O₉ (structure by analogy), solid Sr₁₀Al₆O₁₉ from the Materials Project and solid Sr₆Al₇O₁₆ (structure by analogy). Where the energy is below zero, the defect would form until it had moved the Fermi level. These energies put the crystal 52 meV per atom above its competing phases of other formulas, so it is taken as level with them, which narrows the chemical potentials' range or fixes them.", "At a charge of +4 the defect can capture an electron from the conduction-band bottom, which frees 2.71 eV. Its luminescence isn't settled, since its levels aren't, so these numbers are only for information. The atoms then move, by 5.4 amu^½ Å in mass-weighted distance, and give 1.63 eV to phonons, so the emission peaks at 1.08 eV. Of that relaxation, 0.50 eV is the correction for the cell's size, mostly for the ions' polarisation beyond it. The motion and its forces are only those within the cell. By the forces that set off that motion, the phonons' mean energy is 85 meV, and so the Huang–Rhys factor is 19. That makes the band 0.87 eV wide at half its height in the cold, and 0.91 eV at 300 K. The two states' parabolas cross 0.18 eV up, which is the classical barrier to capture without light. Any error in HSE06's gap passes into these energies.", "At a charge of +1 and 0 at least one starting structure didn't settle, or rearranged the whole cell, and is left out.", "These further numbers aren't settled. Another state at a charge of +1 isn't counted, since the whole cell rearranged. If it is counted, then by r²SCAN's own states, at +4, +3, +2, +1, 0, −1 and −2, the uncounted state at a charge of +1 misses being stable by 0.42 eV.", "No charge more positive than +4 was calculated, though it may reach one, so a level may be missing, and the formation energy too high. Each charge's spin was chosen at a k-point that splits degenerate levels, and in PBEsol unless another came close there, so a higher one may be the true one. Only the nearest neighbours are listed, so longer bonds may be left out."]}, "run_times": {"this_property": ["Our DFT code, r²SCAN single point (18 atoms, 36 k-points): 7 s on 4 vCPUs (AMD EPYC 9R45).", "Our DFT code, HSE06 single point (18 atoms, 32 k-points): 43 s on 16 vCPUs (Intel Xeon).", "Our DFT code, r²SCAN single point with band energies (18 atoms, 128 k-points, bands at 4 k-points): 37 s on 4 vCPUs (Intel Xeon Platinum 8259CL).", "Our DFT code, r²SCAN DFPT Γ-point phonons, permittivity and Born charges with their ground state (18 atoms, 36 k-points, further k-points of its own for the field's response): 77 s on 4 vCPUs (AMD EPYC).", "pydefect, finite-size charge corrections, 33 runs: 2 to 3 s each on 4 vCPUs, summing to 69 s.", "Its runs, timed or not, include those on the perfect crystal, and any on an element, but not those behind its hull of competing phases."]}}